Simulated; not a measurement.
{"formula": "LiYF4", "space_group": "I4_1/a", "property": "the elastic constants, and the bulk, shear and Young's moduli", "method": {"name": "small strains, starting from the crystal as relaxed in MS2", "program": "VASP 6.6.1", "run_in": "MS2", "as_run": ["VASP strained the relaxed crystal, in MS2."], "in_general": "The cell is strained slightly along each independent direction, its atoms are relaxed, and the elastic constants are read from the stresses, in the ground state's own method and magnetic order. The moduli are Hill's means for a dense polycrystal at 0 K. They say how a perfect crystal gives at first, and nothing of when it yields or breaks. Our DFT code, VASP or ABINIT gives the forces and stresses, and our own scripts fit the constants to them. Outside our DFT code they also relax the atoms, and they correct VASP's stress for its cutoff."}, "notes": ["VASP strained the relaxed crystal, in MS2."], "structure": {"origin_choice": 2, "cell": {"a": 5.157, "c": 10.736}, "sites": [["Li", "4a", 0, 0.25, 0.125], ["Y", "4b", 0, 0.25, 0.625], ["F", "16f", 0.1639, 0.0305, 0.7943]], "relaxed_in": "MS2", "starting_structure": "a measured one from the Crystallography Open Database"}, "values": {"bulk_modulus_in_GPa": 87, "shear_modulus_in_GPa": 34, "Young's_modulus_in_GPa": 89}, "notes_on_the_results": {"notes": ["Elastic constants in GPa (atoms relaxed under strains of about 1%, x along a and y in the plane of a and b): C₁₁ = 124, C₁₂ = 57.9, C₁₃ = 64.7, C₃₃ = 166, C₄₄ = 40.4, C₆₆ = 24.3, C₁₆ = 12.4.", "A polycrystal, by Hill's mean: bulk modulus 86.6 GPa, shear modulus 33.5 GPa, Young's modulus 89.1 GPa, Poisson's ratio 0.33."]}, "run_times": {"this_calculation": ["The learned potential PET-OMat, finite-difference Hessian to precondition DFT's relaxation, 5 runs (12 atoms): 9 to 11 s each on 4 vCPUs (Intel Xeon), summing to 51 s.", "VASP, MS2 relaxation in a fixed cell for the elastic constants, 5 runs (12 atoms, 128 k-points): from 2.3 min (2 steps) to 12 min (8 steps) on 16 vCPUs, summing to 32 min.", "Together these used 8.5 vCPU-hours."]}}